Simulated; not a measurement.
{"formula": "C12H19N3O2", "space_group": "P-1", "property": "band gap", "method": {"name": "HSE06, without phonons or spin–orbit coupling, but for the values that name the coupling", "program": "dft", "known_error": "In our tests on crystals of molecules or rare-gas atoms, HSE06's gap was 2 to 4.6 eV narrower than our G₀W₀'s and 3.8 narrower than one measured band gap, though 0.3 above one edge of absorption."}, "notes": ["HSE06's band edges were sought on its k-mesh, at points where the ground state's bands lie at or near their edges, and where its own levels pointed to a narrower gap. So a place that symmetry doesn't fix is usually taken from those bands, and is only rough.", "Coordinates of k are in the reciprocal axes of the conventional cell."], "values": {"band_gap_eV": 5.29, "gap_type": "indirect", "valence_top_at": "Γ", "conduction_bottom_at": "zone-boundary point k = (−0.5, 0.5, 0.5)", "least_direct_gap_eV": 5.36, "least_direct_gap_at": "near k = (0.43, −0.13, 0.35)", "band_gap_with_spin_orbit_eV": 5.29}, "structure": {"cell": {"a": 5.611, "b": 8.481, "c": 12.61, "alpha": 94.95, "beta": 95.28, "gamma": 101.51}, "sites": [["C", "2i", -0.0197, 0.3865, 0.1494], ["C", "2i", 0.0843, 0.729, 0.4253], ["C", "2i", 0.1905, 0.2824, 0.571], ["C", "2i", 0.1615, 0.8961, 0.1054], ["C", "2i", 0.1767, 0.8508, 0.3485], ["C", "2i", 0.2039, 0.5997, 0.2875], ["C", "2i", 0.2344, 0.4688, 0.206], ["C", "2i", 0.2215, 0.7765, 0.537], ["C", "2i", 0.3506, 0.8239, 0.1698], ["C", "2i", 0.3566, 0.3453, 0.258], ["C", "2i", 0.4169, 0.0463, 0.7939], ["C", "2i", 0.4239, 0.6896, 0.0987], ["H", "2i", -0.0003, 0.2937, 0.0873], ["H", "2i", -0.0082, 0.8069, 0.0809], ["H", "2i", 0.1097, 0.5258, 0.8879], ["H", "2i", 0.1342, 0.67, 0.7933], ["H", "2i", 0.1194, 0.9962, 0.1553], ["H", "2i", 0.2228, 0.1657, 0.5391], ["H", "2i", 0.1527, 0.6834, 0.5876], ["H", "2i", 0.2565, 0.374, 0.5188], ["H", "2i", 0.1851, 0.8918, 0.5694], ["H", "2i", 0.2376, 0.942, 0.0349], ["H", "2i", 0.2896, 0.3177, 0.6509], ["H", "2i", 0.2407, 0.283, 0.3126], ["H", "2i", 0.275, 0.0971, 0.7527], ["H", "2i", 0.348, -0.0057, 0.864], ["H", "2i", 0.3861, 0.2563, 0.1954], ["H", "2i", 0.4183, 0.7879, 0.5362], ["H", "2i", 0.4322, 0.4527, 0.0737], ["H", "2i", 0.4605, 0.952, 0.7397], ["H", "2i", 0.4675, 0.5962, 0.6976], ["O", "2i", 0.185, 0.9957, 0.3562], ["O", "2i", 0.4744, 0.2744, 0.9817], ["N", "2i", 0.1212, 0.5737, 0.3768], ["N", "2i", 0.2462, 0.76, 0.2642], ["N", "2i", 0.3866, 0.5386, 0.1264]], "relaxed_in": "r²SCAN+rVV10", "starting_structure": "a measured one from the Crystallography Open Database"}, "ground_state": {"method": "r²SCAN+rVV10", "program": "dft", "energy_above_hull_meV_per_atom": 118, "band_gap_eV": 4.05, "magnetic_order": "none"}, "notes_on_the_results": {"notes": ["Spin–orbit coupling doesn't change the gap in r²SCAN on this structure, and so is taken not to change HSE06's.", "The remaining notes are on the crystal's structure and ground state.", "Its volume ends 9% smaller than in the measured structure from which it began. The calculation leaves out thermal and zero-point expansion."]}, "run_times": {"this_property": ["HSE06 single point with band energies (72 atoms, 12 k-points, bands at 5 k-points): 33 s on 32 vCPUs (Intel Xeon).", "r²SCAN single point, 2 runs (72 atoms): 8 s (16 k-points) and 20 s (80 k-points) on 16 vCPUs (Intel Xeon).", "r²SCAN single point with band energies, 2 runs (72 atoms, 16 k-points): 19 s (bands at 53 k-points) and 19 s (bands at 36 k-points) on 16 vCPUs (Intel Xeon).", "r²SCAN+SOC single point with band energies (72 atoms, 16 k-points, with a search for the band edges over many further k-points): 15 s on 16 vCPUs (AMD EPYC).", "Together these used 39 vCPU-minutes.", "Of these, the runs added for a study of the band edges with spin–orbit coupling (methods run: r²SCAN, r²SCAN+SOC) used 22 vCPU-minutes.", "A calculation may also rest on runs that weren't added for it."]}}